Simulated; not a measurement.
{"formula": "CuCrO2", "space_group": "R-3m", "property": "the optical frequencies, with the atoms that move in each", "method": {"name": "lattice dynamics at Γ, starting from the crystal as relaxed in RPBE", "program": "our DFT code", "run_in": "RPBE", "as_run": ["Our DFT code calculated the vibrations at Γ by perturbation theory in RPBE, for the relaxed crystal, in its magnetic order and averaged over that order's domains."], "in_general": "The harmonic frequencies at the zone centre of the primitive cell are calculated in the ground state's own method and magnetic order, for a metal or an insulator. They leave out the longitudinal shift, anharmonicity and the rest of the zone, so they can't show that a crystal is stable. Against 15 or more crystals' measurements, r²SCAN's and HSE06's highest frequency was typically 2 or 3% off, more if soft. Our DFT code gives the force constants, or VASP the forces on displaced atoms, from which our own scripts take them. The scripts impose the crystal's symmetry and the acoustic sum rule, and find the modes."}, "notes": ["Our DFT code calculated the vibrations at Γ by perturbation theory in RPBE, for the relaxed crystal, in its magnetic order and averaged over that order's domains."], "values": {"lowest_optical_vibration_at_Γ_in_cm⁻¹": 136, "highest_vibration_at_Γ_without_the_longitudinal_shift_in_cm⁻¹": 628}, "structure": {"cell": {"a": 3.016, "c": 17.417}, "sites": [["Cu", "3a", 0, 0, 0], ["Cr", "3b", 0, 0, 0.5], ["O", "6c", 0, 0, 0.1078]], "relaxed_in": "RPBE", "starting_structure": "a measured one from the Crystallography Open Database"}, "notes_on_the_results": {"notes": ["Optical vibrations at Γ in cm⁻¹, each with the element that has the largest share of its kinetic energy: 136 (×2, 56% Cu), 345 (52% Cr), 413 (×2, 100% O), 453 (×2, 68% O), 620 (78% O), 628 (100% O). In a polar crystal these are the transverse frequencies.", "Each element's frequency in cm⁻¹, if one of its atoms moved in every primitive cell, all in step, with the other atoms held, as a root mean square over sites and directions: Cu 196, Cr 288 and O 469. That leaves out the forces between an atom and its own copies, the nearest 3.0 Å away, so an atom that moved alone could be far faster. The root mean square of all the frequencies at Γ, with the three acoustic ones as zero, is 375 cm⁻¹."]}, "run_times": {"this_calculation": ["Our DFT code, RPBE DFPT Γ-point phonons with their ground state (16 atoms, 80 k-points, spin-polarised): 7.7 min on 16 vCPUs (AMD EPYC)."]}}